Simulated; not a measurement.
{"formula": "CaLaBiO", "space_group": "P4/nmm", "property": "orbital make-up of the electronic states", "method": {"name": "r²SCAN+rVV10, with Löwdin's projections of the states", "program": "our DFT code", "known_error": "In our tests on 61 crystals, our DFT code and VASP agreed within 0.05 eV on a centre and 1 point on a share nine times in ten, but another choice of orbitals often changes a share by 10 to 60% of itself, and typically moves a centre by 0.1 eV, or by 0.3 for an early metal's d and 0.7 for a metal's p."}, "notes": ["Our DFT code projects the states on free atoms' orbitals, made orthogonal by Löwdin's method, and our own script averages over energy, so counts and shares are approximate.", "A shell's centre is the mean energy of the middle 80% of its filled states, over all its element's atoms, and its marks are the means around their 10% and 90% points. Its count includes its share of the bonds, so a formally empty shell has one too.", "What a shell has below the lowest energy that is counted, as in the 2s bands of N, O and F, is left out, so its count can be short.", "Energies are from the Fermi level, and states are counted down to −12 eV, or −17 for Bi 6s. A shell may have gaps between its marks, so its centre is a mean and needn't be a level. Weight in a distant band can pull a mark far out, and the centre too.", "Densities of states are of both spins, and are converged to about 5%, except beside narrow peaks and in dips. Those at the Fermi level are averaged over about 0.1 eV, so beside a steep edge they take in its tail.", "The rest of the states lies in shells that aren't named, such as most elements' outer s, or in no orbital, as between the atoms. Most metals' empty p shells aren't projected on, so their neighbours' counts and shares take in part of that weight.", "The empty d shell of Ca is projected on for the shares, and not for the counts.", "The d shells of Ca and La are wide enough to take in part of the neighbours' states, so their weight in the filled states and at the Fermi level can be too high.", "The f shell of La is empty in the free atom, so its count is mixed in from other states, and its weight in the filled states and at the Fermi level depends much on the projection.", "These states are calculated without spin–orbit coupling, which would split Bi 6p."], "caution": "The crystal's structure or ground state is in some doubt; see the notes after the results.", "values": {"filled_shells": {"La 5d": {"electrons_per_atom": 1.6, "centre_eV": -3.11, "lower_mark_eV": -6.3, "upper_mark_eV": -0.6}, "La 4f": {"electrons_per_atom": 0.2, "centre_eV": -2.8, "lower_mark_eV": -4.9, "upper_mark_eV": -0.5}, "Bi 6s": {"electrons_per_atom": 1.7, "centre_eV": -9.83, "lower_mark_eV": -10.0, "upper_mark_eV": -9.3}, "Bi 6p": {"electrons_per_atom": 4.4, "centre_eV": -1.19, "lower_mark_eV": -2.1, "upper_mark_eV": -0.5}, "O 2p": {"electrons_per_atom": 4.8, "centre_eV": -4.38, "lower_mark_eV": -5.0, "upper_mark_eV": -3.2}}, "states_at_the_fermi_level_per_eV_per_atom": 0.18, "mean_states_per_eV_per_atom_in_ranges_from_the_fermi_level": {"−1.5 to 0 eV": 0.69, "−0.3 to 0 eV": 0.23, "0 to 0.3 eV": 0.12, "0 to 1.5 eV": 0.1}, "shares_at_the_fermi_level_percent": {"Bi 6p": 55, "La 5d": 26, "Ca 3d": 5, "La 4f": 5, "O 2p": 5, "the rest": 2}, "states_at_the_fermi_level_per_eV_per_atom_of_its_element": {"Ca 3d": 0.038, "La 5d": 0.19, "La 4f": 0.037, "Bi 6s": 0.001, "Bi 6p": 0.39, "O 2p": 0.037}}, "structure": {"origin_choice": 2, "cell": {"a": 4.761, "c": 8.972}, "sites": [["Ca", "2c", 0.25, 0.25, 0.3396], ["La", "2a", 0.75, 0.25, 0], ["Bi", "2c", 0.25, 0.25, 0.702], ["O", "2c", 0.25, 0.25, 0.0822]], "relaxed_in": "r²SCAN+rVV10", "starting_structure": "a calculated one from the Alexandria database"}, "ground_state": {"method": "r²SCAN+rVV10", "program": "our DFT code", "energy_above_hull_meV_per_atom": 92, "magnetic_order": "none"}, "notes_on_the_results": {"notes": ["Within 1.5 eV of the Fermi level the density of states, per eV and atom and averaged over about 0.1 eV, is highest (1.27) at −0.95 eV. It stays above half of that from −1.28 to −0.48 eV. Within 1.5 eV of the Fermi level it is lowest (0.075) at +0.45 eV.", "The remaining notes are on the crystal's structure and ground state.", "The ground state's bands, in r²SCAN+rVV10, touch or overlap only slightly, and that functional can close a real gap.", "Spin–orbit coupling takes the ground state's density of states at the Fermi level from 0.18 to 0.13 per eV per atom."]}, "run_times": {"this_property": ["Our DFT code, r²SCAN+rVV10 single point with density of states, 2 runs (8 atoms, 256 k-points, 1,568-point k-mesh for the density of states): 12 to 20 s each on 16 vCPUs.", "Of these, the runs added for the analysis of the shells (methods run: r²SCAN+rVV10) used 5.3 vCPU-minutes.", "Of these, the runs added for the analysis of the Fermi level (methods run: r²SCAN+rVV10) used 3.2 vCPU-minutes.", "A calculation may also rest on runs that weren't added for it."]}}